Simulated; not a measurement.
{"formula": "Lu5Si3", "space_group": "P6_3/mcm", "property": "relaxed structure and ground state", "method": {"name": "OFR2", "program": "VASP 6.6.1", "in_general": "The crystal is relaxed with density functional theory in VASP, a plane-wave PAW code, using OFR2, a meta-GGA functional that takes the density's Laplacian in place of the orbitals' kinetic energy, with spin. DFT starts from a learned potential's guess (PET-MAD or PET-OMat) where that lies near the starting structure, and from the starting structure too where the guess goes far. A few collinear magnetic orders are tried wherever a moment survives, and the relaxation keeps the starting symmetry unless such an order lowers it. All this is at 0 K, for perfectly ordered crystals, without zero-point energy, spin–orbit coupling, a Hubbard U or long-range dispersion forces. VASP gives the energies, forces and stresses, and our own optimiser moves the atoms and the cell, with the stress corrected for the finite cutoff. In our tests 14 of 17 magnets with up to four atoms gave a result, for 4 to 38 core-hours each, and most larger ones hadn't after three hours on 16 CPUs. Its stress missed its energy's slope by enough to move the volumes of elemental H, Mn and Fe by 4 to 5%, and its forces on Zr were noisy by up to 0.08 eV/Å. Two elements that it doesn't take here converged in it to energies that seem too low by over 0.1 eV per atom, and a compound could do the same.", "caveats": ["In our tests this functional took one or more elements, which it isn't run on, to energies that seem too low by over 0.1 eV per atom. A compound could do the same."]}, "structure": {"cell": {"a": 8.146, "c": 6.091}, "sites": [["Lu", "4d", "1/3", "2/3", 0], ["Lu", "6g", 0.2417, 0, 0.25], ["Si", "6g", 0.6056, 0, 0.25]], "relaxed_in": "OFR2", "starting_structure": "a measured one from the Crystallography Open Database", "before_relaxation": {"space_group": "P6_3/mcm", "cell": {"a": 8.2, "c": 6.142}, "sites": [["Lu", "4d", "1/3", "2/3", 0], ["Lu", "6g", 0.2412, 0, 0.25], ["Si", "6g", 0.6045, 0, 0.25]]}}, "values": {"volume_Å3_per_atom": 21.88, "density_g_per_cm3": 9.1, "formation_energy_eV_per_atom": -0.735, "band_gap_eV": 0.0, "magnetic_order": "none"}, "measured": ["Measured at an unlisted temperature: a = 8.200 Å and c = 6.142 Å (Zeitschrift für Naturforschung B 59, 969, 2004; COD 7222809). The relaxed volume is 2.1% smaller. In the measured cell, the relaxed fractional coordinates put every atom within 0.01 Å of its measured place."], "notes_on_the_results": {"notes": ["Relaxed Lu₅Si₃: space group P6_3/mcm, 16 atoms in the primitive cell, 21.88 Å³ per atom, 9.10 g/cm³", "Neighbours: Lu1 has 6 Si at 2.93 Å and 8 Lu (2 at 3.05 and 6 at 3.50 Å). Lu2 has 5 Si (2 at 2.81, 1 at 2.96 and 2 at 3.29 Å) and 10 Lu (2 at 3.41, 4 at 3.50 and 4 at 3.63 Å). Si has 9 Lu at 2.81 to 3.29 Å. The shortest Si–Si distance is 3.50 Å.", "Formation energy: −0.735 eV per atom, from hcp Lu (space group P6_3/mmc) and Si (space group Fd-3m).", "Magnetism: no moments. No lower state came from starting with parallel spins.", "Band gap (OFR2): none, so it is a metal. The density of states at the Fermi level, averaged over about 0.1 eV, is 0.49 per eV per atom."]}, "run_times": {"this_calculation": ["The learned potential PET-MAD, first guess at the structure, which DFT may not use (16 atoms): 11 s on 4 vCPUs (AMD EPYC).", "VASP, OFR2 single point, 2 runs (16 atoms, light settings): 9.6 min (96 k-points) and 14 min (3×3×3 k-mesh, spin-polarised) on 4 vCPUs (AMD EPYC).", "VASP, OFR2 single point, 2 runs (16 atoms): 12 min (96 k-points, spin-polarised, light settings) and 12 min (175 k-points) on 16 vCPUs (AMD EPYC).", "The learned potential PET-OMat, finite-difference Hessian to precondition DFT's relaxation (16 atoms): 10 s on 4 vCPUs (AMD EPYC).", "VASP, OFR2 relaxation (16 atoms, 80 k-points, 4 steps): 19 min on 16 vCPUs (AMD EPYC).", "VASP, OFR2 single point with band energies (16 atoms, 175 k-points, bands at 64 k-points): 21 min on 16 vCPUs (AMD EPYC).", "Together these used 19 vCPU-hours."]}}